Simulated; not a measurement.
{"formula": "Ce7MnBr12", "space_group": "R-3", "property": "a calculation that gave no result", "of": {"calculation": "relaxation and ground state"}, "method": {"name": "r²SCAN+rVV10", "program": "dft"}, "structure": {"cell": {"a": 15.202, "c": 10.362}, "sites": [["Ce", "3a", 0, 0, 0], ["Ce", "18f", 0.0413, 0.1615, 0.3491], ["Mn", "3b", 0, 0, 0.5], ["Br", "18f", 0.0231, 0.5849, 0.1602], ["Br", "18f", 0.0473, 0.181, 0.8371]], "relaxed_in": null, "starting_structure": "a calculated one from the Alexandria database"}, "notes_on_the_results": {"notes": ["The electrons settled in another state when the bands were calculated."]}, "run_times": {"relaxation_and_ground_state": ["The learned potential PET-OMat, first guess at the structure, which DFT may not use (20 atoms): 12 s on 4 vCPUs (Intel Xeon).", "r²SCAN+rVV10 single point, 15 runs (spin-polarised): from 2.9 min (20 atoms, 54 k-points, light settings) to 63 min (20 atoms, 162 k-points) on 16 vCPUs, summing to 5.6 h.", "r²SCAN+rVV10 relaxation, with its SCF unconverged, 5 runs (20 atoms, spin-polarised): from 3.7 min (162 k-points) to 9.2 min (4×4×4 k-mesh) on 16 vCPUs, summing to 30 min.", "r²SCAN+rVV10 relaxation, 5 runs (20 atoms, spin-polarised): from 36 min (162 k-points, 6 steps) to 67 min (162 k-points, 7 steps) on 32 vCPUs (Intel Xeon), summing to 4.1 h.", "r²SCAN+rVV10 single point, 15 runs (light settings): from 11 s (20 atoms, 54 k-points) to 6.8 min (40 atoms, 32 k-points, spin-polarised) on 16 vCPUs, summing to 36 min.", "r²SCAN+rVV10 single point, with its SCF unconverged, 2 runs (20 atoms, spin-polarised): 7.5 min (54 k-points, light settings) and 11 min (162 k-points) on 16 vCPUs (Intel Xeon).", "r²SCAN+rVV10 single point with band energies, 4 runs (20 atoms, 162 k-points, bands at 87 k-points, spin-polarised): 15 to 37 min each on 16 vCPUs, summing to 96 min.", "r²SCAN+rVV10 single point with band energies (20 atoms, 162 k-points, bands at 87 k-points, spin-polarised): 25 min on 32 vCPUs (Intel Xeon).", "Together these used 282 vCPU-hours."]}}